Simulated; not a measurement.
{"formula": "RbK2UTe4", "space_group": "P2/m", "property": "effective masses", "method": {"name": "r²SCAN+rVV10 without spin–orbit coupling or phonons, as the bare bands' conductivity masses, averaged over each edge's carriers at 300 K", "program": "The DFT code and BoltzTraP2 26.3.1"}, "notes": ["A carrier's mass is the harmonic mean over directions.", "The distance to the next band is the least at one k-point, among the states within 0.1 eV of the edge.", "The moments are held in their order, which a real crystal may have lost at 300 K. Another order, even of nearly the same energy, can halve or double a heavy mass.", "Values are capped at 50 mₑ. A heavier mass is only rough, and the interpolation's noise can make it far too light.", "In reality an actinide's 5f bands are much changed by spin–orbit coupling and by correlation, which are left out, so the figures for any edge that is made of them are only a rough guide.", "The remaining notes are on the crystal's structure and ground state.", "A partly filled 5f shell has several states in r²SCAN, and a calculation can end in one that is up to 0.1 eV per atom above the lowest, with another gap and another ranking of the magnetic orders.", "The ground state's moments on uranium are the spins alone, without the orbital moments that spin–orbit coupling brings. The real moments on uranium, and their order, may be quite different, or they may vanish.", "r²SCAN+rVV10 can choose the wrong magnetic order, or give one to a crystal that really has none."], "caution": "Some of these results are doubtful; see the notes after them.", "values": {"electron_mass_mₑ": 3.5, "electron_masses_by_direction_mₑ": {"along b": 1.2, "at 5° from [101]": 45, "at 3° from [10−1]": "over 50"}, "electron_density_of_states_mass_mₑ": 7.8, "effective_density_of_conduction_states_at_300_K_per_cm3": 5.5e+20, "distance_to_the_next_conduction_band_of_its_spin_eV": 0.04, "hole_mass_mₑ": 1.2, "hole_masses_by_direction_mₑ": {"at 8° from the normal to the ab plane": 1.1, "along b": 1.1, "at 8° from a": 1.4}, "hole_density_of_states_mass_mₑ": 1.1, "effective_density_of_valence_states_at_300_K_per_cm3": 2.9e+19, "distance_to_the_next_valence_band_of_its_spin_eV": 0.26}, "structure": {"cell": {"a": 8.341, "b": 4.654, "c": 8.612, "beta": 108.21}, "sites": [["Rb", "1a", 0, 0, 0], ["K", "1e", 0.5, 0.5, 0], ["K", "1g", 0.5, 0, 0.5], ["U", "1f", 0, 0.5, 0.5], ["Te", "2m", 0.2086, 0, 0.7026], ["Te", "2n", 0.219, 0.5, 0.2936]], "relaxed_in": "r²SCAN+rVV10", "starting_structure": "a calculated one from the Alexandria database"}, "ground_state": {"method": "r²SCAN+rVV10", "program": "dft", "energy_above_hull_meV_per_atom": 82, "magnetic_order": "antiferromagnetic"}, "notes_on_the_results": {"notes": ["Electrons: 1.20 mₑ along b, 45.3 at 5° from [101] and 200 at 3° from [10−1], with a harmonic mean of 3.48. Their density-of-states mass, with all bands and valleys, is 7.82 mₑ. At the edge's own wavevector, the next band of its spin lies 0.31 eV higher. Among the states within 0.1 eV of the edge, that vertical distance falls to about 0.04 eV.", "The gap of these bands, 0.30 eV, is well under HSE06's, 0.91, so their edges may be other states than the real ones, or have other shapes.", "The magnetic cell is twice as large as the crystal's primitive cell. That folds the bands, so the next band can be the same one, brought from another wavevector.", "The remaining notes are on the crystal's structure and ground state.", "In r²SCAN+rVV10, a gap as narrow as this crystal's is often half the real one, or less."], "on_the_method": {"known_error": "We have no test on magnets or on bands as narrow as its electrons', whose masses depend strongly on the functional, and whose real carriers often hop as small polarons."}}, "run_times": {"this_property": ["r²SCAN+rVV10 single point with band energies, 5 runs (16 atoms, 144 k-points, spin-polarised): from 98 s (bands at 32 k-points) to 5.7 min (bands at 320 k-points) on 16 vCPUs (Intel Xeon), summing to 19 min.", "BoltzTraP2, band interpolation and Boltzmann transport (16 atoms, 12 bands, 471 irreducible k-points): 4 s on 4 vCPUs (AMD EPYC).", "Together these used 5.0 vCPU-hours."]}}